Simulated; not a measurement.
{"step": "NO* → N* + O*", "face": "Al₃Ta(110)", "about": "Part of a network of reactions for the thermal atomic layer deposition of Al3Ta on itself. The slab was cut from the crystal at rev-vdW-DF2's lattice (a = 3.846, c = 8.550 Å), and is 8.1 Å thick, with its lowest 57% of atoms held and Al outermost. In rev-vdW-DF2 it had the lowest surface energy of 23 endings of 9 low-index faces that aren't polar, each in its smallest cell, at chemical potentials midway between those of the film's equilibria with its two neighbouring solids. In rev-vdW-DF2's tests of this slab with Cl, CO and an adatom, a finer k-mesh than the energies' moved an energy of adsorption by up to 0.01 eV (0.7%), a wider cell (where the site was the same) by 0.01 eV (0.6%), and more held layers by 0.04 eV (2.3%), where the percentages are of those energies' mean size.", "method": "Plane-wave PAW DFT in our DFT code. rev-vdW-DF2 made the structures and vibrations, from starts that learned potentials proposed, and r²SCAN+rVV10, optB88-vdW and RPBE are single points on those structures. optB88-vdW is close kin to rev-vdW-DF2, so their agreement shows little, and RPBE has no dispersion, so it binds large fragments too weakly. A star marks what is adsorbed. Each fragment is alone in its cell on a clean face, where a film that grows is crowded and rough. Energies are electronic, with no zero-point energy unless they say so. The slab is Al66Ta18, with its lowest 48 atoms held, in a cell of 1.40 nm² by 22.5 Å, with a dipole correction. Its k-mesh is 2×2 shifted for structures and 3×3 for energies, which are extrapolated from a Gaussian smearing of 0.2 eV. Each energy had a search for lower electronic states. rev-vdW-DF2's also tested for a magnet, and the other methods have spin only where it found one. Wavenumbers are with the slab held still, so by the reduced mass the stretch of a bond to one of its atoms is too low, by up to about half where that atom is much the lighter. Reactants and products are each at their lowest found, and apart, from runs that aren't among those timed here. Atoms count as bonded within 1.22 times the sum of their covalent radii plus 0.1 Å, and hollows of different stacking aren't told apart.", "search": "The learned potential PET-MAD began 18 scans and 40 guesses with the bonds half made, and refined the lowest, which it also tried at 24 other places. Another learned potential climbed from 32 copies of the lowest tops. DFT tried 4 of the lowest paths, and a lower one may exist. Moves between sites and conformers are taken to be faster than the step. One calculator jumped between all these structures, which is the likely cause of any warning on its trajectory's energy.", "known_errors": ["Against 15 barriers of small molecules on Ru, Rh, Ir and NiAl, derived from measurements (three are those of functionals that match molecular beams, one of them RPBE), the mean absolute error was 0.41 eV (46% of the mean size) in rev-vdW-DF2, 0.50 (55%) in r²SCAN+rVV10, 0.35 (39%) in optB88-vdW and 0.16 (18%) in RPBE. On average rev-vdW-DF2 put the 7 from the gas 0.56 eV (77%) too low, the 5 splittings on the surface 0.29 eV (31%) too low and the 3 recombinations 0.28 eV (22%) too high. In rev-vdW-DF2, 29 differences between them of over 0.2 eV (0.87 on average) were 58% off, and 86% had the right sign. So rev-vdW-DF2 missed our pass mark (0.2 eV and 25%, with differences under 50% off and 85% right in sign). RPBE met it. Trends between faces are barely tested. No measured case had a halogen, a precursor or a large ligand, or was on Mo or a silicide.", "A random 162 steps were searched again on PET-MAD alone, about three times as hard and from another seed. In rev-vdW-DF2 its top was over 0.1 eV lower (about 14% of a typical barrier) in 24, and that much higher in 11. Only 10 of the lower ones were converged saddles that lead to the products, and those were at most 0.5 eV lower.", "As a test of the program alone, VASP made r²SCAN+rVV10 single points on the same structures for 1099 steps of smaller fragments without spin. Its barriers differed from our DFT code's by a mean 0.004 eV (0.6% of their mean size), and by at most 0.03."], "outcome": "The top is a saddle that was converged on DFT's forces, with a negative curvature along its mode. DFT relaxations from its two sides gave the structures before and after it. Those could stop at 0.05 eV/Å, so either may be a shelf and no true minimum.", "top_above_the_reactants_eV": {"rev-vdW-DF2": 0.22, "r²SCAN+rVV10": 0.33, "optB88-vdW": 0.24, "RPBE": 0.31, "range": "0.11 eV, 40% of their mean size (0.11 eV without RPBE)"}, "reaction_energy_eV": {"rev-vdW-DF2": -3.21, "r²SCAN+rVV10": -3.41, "optB88-vdW": -3.33, "RPBE": -3.01, "range": "0.40 eV, 12% of their mean size (0.20 eV without RPBE)", "signs": "agree"}, "rates": {"about": "By transition-state theory, at kT/h over the highest in free energy of the top and the two sides, with no tunnelling, diffusion or count of equivalent paths. Where two fragments meet, a constant is per site, and is to be multiplied by both coverages. The adsorbate's atoms vibrate harmonically on a rigid slab, with imaginary modes and those under 50 cm⁻¹ raised to that, which understates the entropy of what is loosely bound.", "°C": [200, 300, 400], "forward": {"rev-vdW-DF2_zero_point_change_to_the_top_eV": -0.04, "rev-vdW-DF2_prefactor_over_the_top_at_300_°C_per_s": "6.4e+12", "log10_rate_constant_per_s": {"rev-vdW-DF2": [10.8, 11.2, 11.5], "r²SCAN+rVV10": [9.7, 10.3, 10.7], "optB88-vdW": [10.6, 11.0, 11.3], "RPBE": [9.9, 10.4, 10.8], "range": [1.1, 0.9, 0.8], "range_without_RPBE": [1.1, 0.9, 0.8]}}, "backward": {"rev-vdW-DF2_zero_point_change_to_the_top_eV": -0.05, "rev-vdW-DF2_prefactor_over_the_top_at_300_°C_per_s": "1.1e+13", "log10_rate_constant_per_s": {"rev-vdW-DF2": [-23.0, -16.7, -12.2], "r²SCAN+rVV10": [-26.3, -19.3, -14.5], "optB88-vdW": [-24.6, -17.9, -13.3], "RPBE": [-21.8, -15.7, -11.4], "range": [4.5, 3.6, 3.1], "range_without_RPBE": [3.3, 2.6, 2.3]}}}, "in_rev-vdW-DF2": {"apart": {"NO*": "N to 2 Al and 1 Ta; O to 1 Al", "N*": "N to 2 Al and 1 Ta", "O*": "O to 2 Al and 1 Ta"}, "along_the_path": {"before": {"eV_against_the_top_on_the_structures_mesh": -0.08, "parting_N1–O2_Å": 1.43, "bonded": "N to 2 Al and 1 Ta; O to 1 Ta"}, "top": {"eV_against_the_top_on_the_structures_mesh": 0.0, "parting_N1–O2_Å": 1.56, "bonded": "N to 2 Al and 1 Ta; O to 2 Al and 1 Ta"}, "after": {"eV_against_the_top_on_the_structures_mesh": -3.37, "parting_N1–O2_Å": 3.57, "bonded": "N to 2 Al and 1 Ta; O to 2 Al"}}, "at_the_top": {"bonds_to_the_slab_Å": {"N1–Al(s)": [1.88, 1.88], "N1–Ta(s)": [2.25], "O2–Ta(s)": [2.15], "O2–Al(s)": [2.39, 2.39]}, "own_bonds_Å": {"N1–O2": 1.56}, "bader_charge_e": -2.29, "bader_charges_e": {"N1": -1.41, "O2": -0.88}, "work_function_eV": {"clean": 4.01, "with_it": 4.18}, "d_band_centre_of_the_bonded_atoms_when_clean_eV": 0.47, "largest_move_of_a_slab_atom_Å": 0.19, "wavenumbers_cm-1": "354i 255 333 398 454 625", "structure_Å": "N1 0.00 0.00 0.70; O2 0.00 -1.55 0.90; Ta(s) 0.00 -1.18 -1.21; Al(s) -1.53 0.90 0.08; Al(s) 1.53 0.90 0.08; Al(s) 1.36 -3.34 0.11; Al(s) -1.35 -3.34 0.10"}}, "run_times": ["a search for a fragment's poses with the learned potential PET-MAD (86 atoms): 167 s on 16 vCPUs (AMD EPYC).", "a search for a step's saddles with the learned potential PET-MAD (86 atoms): 534 s on 16 vCPUs (AMD EPYC).", "rev-vdW-DF2 search for a saddle and its ends in our DFT code, with the learned potential PET-MAD choosing the steps, 2 runs (86 atoms): 618 to 1,247 s each on 16 vCPUs (AMD EPYC, Intel Xeon).", "rev-vdW-DF2 relaxation of a slab in our DFT code (84 atoms): 35 s on 16 vCPUs (AMD EPYC).", "rev-vdW-DF2 single point on a slab in our DFT code, with a search for lower electronic states, 3 runs (84 to 86 atoms): 15 to 904 s each on 16 vCPUs (AMD EPYC, Intel Xeon).", "r²SCAN+rVV10 single point on a slab in our DFT code, with a search for lower electronic states, 2 runs (84 to 86 atoms): 89 to 147 s each on 16 vCPUs (AMD EPYC).", "optB88-vdW single point on a slab in our DFT code, with a search for lower electronic states, 2 runs (84 to 86 atoms): 43 to 124 s each on 16 vCPUs (AMD EPYC, Intel Xeon).", "RPBE single point on a slab in our DFT code, with a search for lower electronic states, 2 runs (84 to 86 atoms): 25 to 38 s each on 16 vCPUs (AMD EPYC).", "searches for saddles and their ends with a learned potential, and not DFT (86 atoms): 19 s on one shared H100.", "rev-vdW-DF2 force constants of an adsorbate by finite differences in our DFT code (86 atoms): 229 s on 16 vCPUs (Intel Xeon)."]}